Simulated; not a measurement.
{"formula": "La2ZnBi4", "space_group": "P-4m2", "property": "relaxed structure and formation energy", "method": {"name": "r²SCAN+rVV10", "program": "dft", "known_error": "On compounds with a large volume per atom in our tests, it missed measured formation enthalpies by 0.06 eV per atom and volumes by 1.7% on average. Its competing phases and elements may have used one too. Put on one zero, their energies agreed within 0.13 meV per atom in nine of ten, but about one magnetic run in fifty ended in another state."}, "notes": ["A learned potential took the relaxation's first steps, and DFT finished it. No distortion of lower symmetry was looked for, except any that an order of spins or orbitals brings, so the crystal may be unstable against one.", "The values with spin–orbit coupling rest on a further run, with no atom moved. All the others leave it out.", "The hull is built from a list of measured and predicted phases of these elements, in the same method. Most of those were relaxed by a learned potential and then loosely by DFT, which in a few left the potential's cell as it was.", "Without spin–orbit coupling, which lowers free atoms of Tl, Pb, Bi and Po, the cohesive energy is too high.", "The states at the Fermi level are averaged over about 0.1 eV.", "A label such as Bi1 counts that element's sites, in the structure's order.", "The formation energy is relative to double hcp La, hcp Zn and rhombohedral Bi.", "Our list of phases has no other structure of this formula, so none was compared.", "The relaxed crystal is itself among the listed phases, one from the Materials Project."], "structure": {"cell": {"a": 4.578, "c": 10.152}, "sites": [["La", "2g", 0, 0.5, 0.2398], ["Zn", "1a", 0, 0, 0], ["Bi", "1c", 0.5, 0.5, 0.5], ["Bi", "1d", 0, 0, 0.5], ["Bi", "2g", 0, 0.5, 0.8482]], "relaxed_in": "r²SCAN+rVV10", "before_relaxation": {"source": "a calculated one from the Materials Project", "space_group": "P-4m2", "cell": {"a": 4.61, "c": 10.225}, "sites": [["La", "2g", 0, 0.5, 0.2417], ["Zn", "1a", 0, 0, 0], ["Bi", "1c", 0.5, 0.5, 0.5], ["Bi", "1d", 0, 0, 0.5], ["Bi", "2g", 0, 0.5, 0.8474]]}}, "values": {"formation_energy_eV_per_atom": -0.778, "energy_above_hull_meV_per_atom": 0, "cohesive_energy_eV_per_atom": 3.68, "band_gap_eV": 0.0, "states_at_fermi_level_per_eV_per_atom": 0.32, "unenhanced_sommerfeld_coefficient_mJ_per_K2_per_mol_of_atoms": 0.77, "density_g_per_cm3": 9.2, "volume_Å3_per_atom": 30.4, "magnetic_order": "none", "formation_energy_with_spin_orbit_eV_per_atom": -0.773, "band_gap_with_spin_orbit_eV": 0.0, "states_at_fermi_level_with_spin_orbit_per_eV_per_atom": 0.36, "dimensions_of_bonding": 3, "is_polar": false, "nearest_neighbours_Å": {"Zn–Bi": 2.76, "Bi–Bi": 3.24, "La–Zn": 3.34}, "neighbours": {"La": "2 Zn at 3.34 Å and 8 Bi (4 at 3.36 and 4 at 3.50 Å) [1 more Bi at 3.98 Å]", "Zn": "4 Bi at 2.76 Å and 4 La at 3.34 Å", "Bi1": "4 Bi at 3.24 Å and 4 La at 3.50 Å", "Bi2": "4 Bi at 3.24 Å and 4 La at 3.50 Å", "Bi3": "2 Zn at 2.76 Å (112° apart) and 4 La at 3.36 Å [1 more La at 3.98 Å]"}, "lowest_mixture_of_other_formulas": [{"formula": "LaBi2", "space_group": "C2/m", "share_of_atoms": 0.824, "formation_energy_eV_per_atom": -0.887, "structure_is_from": "our own calculations"}, {"formula": "LaZn13", "space_group": "Fm-3c", "share_of_atoms": 0.154, "formation_energy_eV_per_atom": -0.25, "structure_is_from": "the Materials Project"}, {"formula": "Bi", "share_of_atoms": 0.022}], "energy_above_that_mixture_meV_per_atom": -8}, "notes_on_the_results": {"notes": ["No lower state came from starting with parallel spins."]}, "run_times": {"relaxation_and_ground_state": ["The learned potential PET-MAD, first guess at the structure, which DFT may not use (7 atoms): 11 s on 4 vCPUs (AMD EPYC).", "r²SCAN+rVV10 single point, 5 runs (7 atoms): from 12 s (144 k-points, light settings) to 26 s (144 k-points, spin-polarised, light settings) on 4 vCPUs (AMD EPYC), summing to 1.7 min.", "r²SCAN+rVV10 relaxation (7 atoms, 192 k-points, 5 steps): 16 s on 16 vCPUs (AMD EPYC).", "r²SCAN+rVV10 single point with band energies (7 atoms, 216 k-points, bands at 121 k-points): 17 s on 16 vCPUs (AMD EPYC).", "r²SCAN+rVV10 single point with density of states (7 atoms, 147 k-points, 1,176-point k-mesh for the density of states): 11 s on 16 vCPUs (AMD EPYC).", "r²SCAN+rVV10+SOC single point with density of states (7 atoms, 147 k-points, 1,176-point k-mesh for the density of states): 48 s on 16 vCPUs (AMD EPYC).", "Together these used 32 vCPU-minutes."]}}